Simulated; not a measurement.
{"formula": "Lu2Si2O7", "space_group": "P4_32_12", "property": "second-order optical susceptibility", "method": {"name": "the symmetry of the structure as r²SCAN relaxed it, within 0.03 Å", "program": "dft", "known_error": "It is exact for that structure, but the relaxation can lose a weak distortion, and can't find one that the starting structure's symmetry forbids."}, "notes": ["It is zero at low frequency, since the point group allows only d₁₄ = −d₂₅, which Kleinman's symmetry forbids there. At higher frequencies d₁₄ needn't be zero.", "The remaining notes are on the crystal's structure and ground state.", "A real form can lie above another if it is made at high pressure or temperature. DFT can also misrank two forms, as r²SCAN puts rutile above anatase, and hcp Co above bcc.", "The gap in r²SCAN is typically 20 to 30% too narrow, by our tests."], "caution": "The crystal's structure or ground state is in some doubt; see the notes after the results.", "structure": {"cell": {"a": 6.556, "c": 11.953}, "sites": [["Lu", "8b", 0.1247, 0.3523, 0.3841], ["Si", "8b", 0.0987, 0.1528, 0.8721], ["O", "4a", 0.185, 0.185, 0], ["O", "8b", 0.0286, 0.0684, 0.6248], ["O", "8b", 0.0535, 0.6649, 0.3238], ["O", "8b", 0.1385, 0.3058, 0.2017]], "relaxed_in": "r²SCAN", "starting_structure": "a measured one from the Crystallography Open Database"}, "values": {"powder_d_pm_per_V": 0.0, "largest_d_with_pump_and_harmonic_polarised_alike_pm_per_V": 0.0}, "ground_state": {"method": "r²SCAN", "program": "dft", "energy_above_hull_meV_per_atom": 9, "magnetic_order": "none"}, "notes_on_the_results": {"notes": ["The remaining notes are on the crystal's structure and ground state.", "The crystal lies 9 meV per atom above another structure of this formula, a measured one (COD 8100597) in space group C2/m."]}}